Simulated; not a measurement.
{"formula": "BaAu2SnSb", "space_group": "I-4m2", "property": "electric field gradients and quadrupole couplings", "method": {"name": "r²SCAN+rVV10", "program": "dft", "known_error": "These runs use's own PAW data, which differ from the ground state's."}, "notes": ["The gradients are for atoms at rest. Vzz is the tensor's principal value of largest size. A coupling is the size of eQVzz/h, for the isotope's tabulated quadrupole moment Q (Stone, IAEA, INDC(NDS)-0833, 2021).", "Spin–orbit coupling is left out, which can move the gradients at and beside Au, Sn and Sb. In our tests it moved some heavy elements' by next to nothing, and Bi's in Bi₂Se₃ by over half."], "caution": "Some of these results are doubtful; see the notes after them.", "values": {"sites": {"Ba": {"Vzz_1e21_V_per_m2": 7.52, "asymmetry": 0.0, "isotope": "137Ba", "quadrupole_coupling_size_MHz": 42.9, "highest_NQR_line_MHz": 21.4}, "Au": {"Vzz_1e21_V_per_m2": -12.8, "asymmetry": 0.26, "Vzz_axis": "along c (towards a neighbouring Au)", "isotope": "197Au", "quadrupole_coupling_size_MHz": 169, "highest_NQR_line_MHz": 85.4}, "Sn": {"Vzz_1e21_V_per_m2": -21.0, "asymmetry": 0.0}, "Sb": {"Vzz_1e21_V_per_m2": -15.7, "asymmetry": 0.0, "isotope": "121Sb", "quadrupole_coupling_size_MHz": 206, "highest_NQR_line_MHz": 61.8}}}, "structure": {"cell": {"a": 4.759, "c": 11.637}, "sites": [["Ba", "2a", 0, 0, 0], ["Au", "4e", 0, 0, 0.3827], ["Sn", "2c", 0, 0.5, 0.25], ["Sb", "2d", 0, 0.5, 0.75]], "relaxed_in": "r²SCAN+rVV10", "starting_structure": "a calculated one from the Alexandria database"}, "ground_state": {"method": "r²SCAN+rVV10", "program": "dft", "energy_above_hull_meV_per_atom": 94, "magnetic_order": "none"}, "notes_on_the_results": {"notes": ["By Löwdin's projections in the DFT code, Au's d orbitals hold 9.64 electrons, and dxy + dx²−y² − (dxz + dyz)/2 − dz² is −0.03, with z along the axis of Vzz. These counts move charge from anions to cations, so they compare only between sites with like neighbours, and to about 0.03 electron. A positive imbalance makes Vzz more positive, but uneven p orbitals, which aren't counted, often outweigh it.", "The gradient at Au is less sure than the known error says. Those of linear gold(I) were 11 to 38% too small, and those of square-planar gold(III) up to 1.9 mm/s off, most of all where the measured one is near zero.", "At Ba, Sn and Sb, a coarser mesh of k-points may change the gradient by up to a quarter, or by 0.04 × 10²¹ V/m² where it is small."]}, "run_times": {"this_property": ["r²SCAN+rVV10 single point with electric field gradients (5 atoms, 3,087 k-points): 44 s on 4 vCPUs (Intel Xeon).", "r²SCAN+rVV10 single point with electric field gradients on a coarser k-mesh as a check (5 atoms, 1,600 k-points): 45 s on 4 vCPUs (Intel Xeon).", "r²SCAN+rVV10 single point (5 atoms, 864 k-points): 51 s on 4 vCPUs (Intel Xeon).", "Together these used 9.3 vCPU-minutes."]}}